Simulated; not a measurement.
{"material": "amorphous Sc₀.₆Mg₀.₄O₁.₃ on InGaSb₂", "family": "amorphous insulators on silicon, germanium and other cubic channels", "design": {"channel": "InGaSb2", "host": "Sc", "guest": "Mg", "share": 0.4, "nitrogen": 0}, "what": "one periodic stack of amorphous Sc₀.₆Mg₀.₄O₁.₃ and InGaSb₂(001), with two interfaces", "formula": "Ga24In24Mg32Sc48O116Sb40", "method": "A stack is periodic, with two abrupt interfaces on InGaSb₂(001), and has no native oxide, interlayer, hydrogen or fixed charge. Both of the channel's faces end in Ga and In. The insulator has just enough extra anions to take the electrons of the faces' cut bonds. The channel is an unstrained, ordered cell of eight atoms, and not a random alloy. The insulator was melted and quenched between the faces by the learned potential PET-MAD, with every mass set to 25 u, under restraints that keep the channel whole, its back bonds free of anions, the anions apart and the film unpolarised. Then r²SCAN relaxed it for up to about eight steps at one k-point, with the channel's inner planes held, and lined up the two sides by the potentials at their atoms. The insulator's edges are medians over 6 cells of the glass alone, which PET-MAD quenched and r²SCAN relaxed. They are from PBE0 with 1/ε∞ of exact exchange, in one snapshot of PET-MAD's zero-point and 300 K vibrations. The channel's edges are HSE06's at r²SCAN's lattice, with the valence edge raised as spin–orbit coupling raises r²SCAN's. The code is our DFT code, but for the channel's lattice and spin–orbit shift and the glass's ε∞, which are VASP's.", "check_against_measurements": {"summary": "This method failed its check, against internal photoemission from one group on 12 channels and photoemission from seven groups on silicon. Between channels, a change in the insulator's conduction edge over the channel's valence edge was 0.68 eV off (root mean square), where 0.5 was allowed and predicting no change gives 0.70. A change of insulator was 0.69 eV off for electrons, against 0.64, and 0.87 for holes, against 0.92. Without silica, both were about twice as far off as predicting no change. Against internal photoemission, the conduction edges of insulators other than silica lay 0.5 eV too low on silicon, on average, and 0.5 eV too high on germanium. Barriers for holes were 0.7 eV too high on average, and Al₂O₃'s and HfO₂'s on silicon 0.9 to 2.3 eV too high. Nine of the alloy channels weren't compared, SiGe among them. The channel's gap, which the barrier for electrons subtracts, is unchecked, as are the density, the permittivity and the bonds.", "properties": {}}, "caveats": ["The potential feels no long-range field, and it sets where the ions near the interface end up, and so the interface's dipole. Melting eight pairs again in r²SCAN moved their mean barriers by up to 0.7 eV, and the standard errors leave that out.", "A stack has a gap if r²SCAN gives it over 0.3 eV at its one k-point. The others are averaged in, and the mean is unsound if they are the majority.", "By our own rule, a cell is partly crystallised if its cations' strongest Bragg peak is over half a perfect crystal's. Glassy ones have 0.15 to 0.4 of it, and some lie between.", "The hybrid's gaps of these glasses can miss those of real films by about 2 eV either way. Silica's is 9.9 eV against a measured 8.9 (Afanas'ev and Stesmans, 2000)."], "caution": "Some of these results are doubtful; see the notes after them.", "this_stack": {"electron_barrier_ev": 2.742, "hole_barrier_ev": 3.19, "r2scan_gap_at_one_k_point_ev": 0.991}, "mean_of_all_stacks": {"electron_barrier_ev": 3.097, "hole_barrier_ev": 2.835, "percent_with_a_gap": 100.0}, "partly_crystallised": false, "strongest_bragg_peak_of_the_cations": 0.196, "mean_atom_of_the_channel_faces": {"bonds_to_insulator_anions": 2.125, "bonds_to_insulator_cations": 0.312, "bonds_along_the_face": 0.0, "share_with_under_four_bonds": 0.062}, "largest_force_left_ev_angstrom": 0.043, "quench_ps": 14.7, "structure_from_learned_potential": {"lattice_angstrom": [[12.697, 0.0, 0.0], [0.0, 12.697, 0.0], [0.0, 0.0, 33.663]], "sites_fractional": [["Ga", 0.9599, 0.9882, 0.4836], ["In", 0.2685, 0.2543, 0.4589], ["Ga", 0.966, 0.4647, 0.4773], ["In", 0.2926, 0.7731, 0.4665], ["Ga", 0.4955, 0.954, 0.4554], ["In", 0.7754, 0.2489, 0.4933], ["Ga", 0.4806, 0.4466, 0.4743], ["In", 0.7697, 0.7473, 0.4891], ["Sb", 0.1068, 0.374, 0.425], ["Sb", 0.3866, 0.108, 0.4162], ["Sb", 0.1086, 0.8737, 0.4335], ["Sb", 0.3925, 0.6087, 0.4261], ["Sb", 0.6278, 0.3559, 0.428], ["Sb", 0.8787, 0.1278, 0.4302], ["Sb", 0.6327, 0.8367, 0.421], ["Sb", 0.8806, 0.6204, 0.4313], ["Ga", 0.9953, 0.2448, 0.3782], ["In", 0.234, 0.986, 0.3773], ["Ga", 0.0004, 0.7483, 0.3811], ["In", 0.2464, 0.5005, 0.378], ["Ga", 0.5044, 0.2512, 0.3765], ["In", 0.7471, 0.9971, 0.3798], ["Ga", 0.4963, 0.7391, 0.3756], ["In", 0.746, 0.4978, 0.3802], ["Sb", 0.1164, 0.125, 0.33], ["Sb", 0.3836, 0.375, 0.33], ["Sb", 0.1164, 0.625, 0.33], ["Sb", 0.3836, 0.875, 0.33], ["Sb", 0.6164, 0.125, 0.33], ["Sb", 0.8836, 0.375, 0.33], ["Sb", 0.6164, 0.625, 0.33], ["Sb", 0.8836, 0.875, 0.33], ["Ga", 0.0, 0.0, 0.2829], ["In", 0.25, 0.25, 0.2829], ["Ga", 0.0, 0.5, 0.2829], ["In", 0.25, 0.75, 0.2829], ["Ga", 0.5, 0.0, 0.2829], ["In", 0.75, 0.25, 0.2829], ["Ga", 0.5, 0.5, 0.2829], ["In", 0.75, 0.75, 0.2829], ["Sb", 0.1164, 0.375, 0.2357], ["Sb", 0.3836, 0.125, 0.2357], ["Sb", 0.1164, 0.875, 0.2357], ["Sb", 0.3836, 0.625, 0.2357], ["Sb", 0.6164, 0.375, 0.2357], ["Sb", 0.8836, 0.125, 0.2357], ["Sb", 0.6164, 0.875, 0.2357], ["Sb", 0.8836, 0.625, 0.2357], ["Ga", 0.0, 0.25, 0.1886], ["In", 0.25, 0.0, 0.1886], ["Ga", 0.0, 0.75, 0.1886], ["In", 0.25, 0.5, 0.1886], ["Ga", 0.5, 0.25, 0.1886], ["In", 0.75, 0.0, 0.1886], ["Ga", 0.5, 0.75, 0.1886], ["In", 0.75, 0.5, 0.1886], ["Sb", 0.1164, 0.125, 0.1414], ["Sb", 0.3836, 0.375, 0.1414], ["Sb", 0.1164, 0.625, 0.1414], ["Sb", 0.3836, 0.875, 0.1414], ["Sb", 0.6164, 0.125, 0.1414], ["Sb", 0.8836, 0.375, 0.1414], ["Sb", 0.6164, 0.625, 0.1414], ["Sb", 0.8836, 0.875, 0.1414], ["Ga", 0.9972, 0.0006, 0.0943], ["In", 0.2457, 0.2549, 0.0922], ["Ga", 0.985, 0.5137, 0.0934], ["In", 0.2606, 0.7406, 0.0919], ["Ga", 0.4935, 0.0069, 0.0944], ["In", 0.7584, 0.2436, 0.0945], ["Ga", 0.4963, 0.5012, 0.0937], ["In", 0.7558, 0.7466, 0.0912], ["Sb", 0.107, 0.393, 0.0499], ["Sb", 0.3817, 0.1286, 0.0435], ["Sb", 0.1203, 0.8771, 0.0506], ["Sb", 0.4049, 0.6295, 0.0421], ["Sb", 0.6325, 0.3832, 0.0499], ["Sb", 0.8877, 0.1246, 0.0439], ["Sb", 0.6298, 0.9002, 0.0489], ["Sb", 0.8824, 0.6336, 0.0351], ["Ga", 0.0116, 0.2572, 0.003], ["In", 0.267, 0.9711, 0.9989], ["Ga", 0.0434, 0.7531, 0.9939], ["In", 0.2259, 0.5337, 0.0041], ["Ga", 0.5329, 0.2452, 0.0061], ["In", 0.7251, 0.0425, 0.9932], ["Ga", 0.5059, 0.8172, 0.9974], ["In", 0.7113, 0.5215, 0.9891], ["O", 0.6828, 0.8222, 0.5347], ["Sc", 0.9393, 0.2068, 0.688], ["Mg", 0.5858, 0.5216, 0.8412], ["Sc", 0.8943, 0.7623, 0.8339], ["Mg", 0.8887, 0.9498, 0.6612], ["O", 0.2601, 0.9691, 0.645], ["O", 0.484, 0.3206, 0.5848], ["O", 0.5077, 0.2139, 0.8706], ["O", 0.5366, 0.3839, 0.8248], ["O", 0.8407, 0.9071, 0.4932], ["Sc", 0.9088, 0.174, 0.7952], ["O", 0.105, 0.5061, 0.7639], ["O", 0.367, 0.8378, 0.9917], ["Sc", 0.2137, 0.0159, 0.8124], ["O", 0.8579, 0.0697, 0.8372], ["Sc", 0.741, 0.9798, 0.8142], ["Sc", 0.0106, 0.3341, 0.6191], ["Mg", 0.7146, 0.5716, 0.7636], ["O", 0.1557, 0.9922, 0.8698], ["O", 0.8578, 0.6669, 0.6327], ["O", 0.021, 0.503, 0.5262], ["Mg", 0.514, 0.8926, 0.7687], ["Sc", 0.6242, 0.5154, 0.6836], ["Sc", 0.0723, 0.9164, 0.5816], ["O", 0.2639, 0.7063, 0.5227], ["O", 0.82, 0.6743, 0.7858], ["Mg", 0.4153, 0.3436, 0.8562], ["O", 0.1339, 0.1752, 0.6777], ["O", 0.1642, 0.6761, 0.9797], ["Sc", 0.4313, 0.457, 0.9478], ["Sc", 0.146, 0.4282, 0.5562], ["O", 0.817, 0.0567, 0.7623], ["O", 0.636, 0.4468, 0.741], ["O", 0.3273, 0.1631, 0.9296], ["O", 0.4123, 0.4707, 0.8897], ["Mg", 0.517, 0.1907, 0.4914], ["O", 0.5624, 0.5553, 0.9596], ["Sc", 0.7377, 0.3173, 0.6374], ["O", 0.9967, 0.2284, 0.7446], ["Sc", 0.2407, 0.5051, 0.8008], ["O", 0.1874, 0.5703, 0.5766], ["Sc", 0.3264, 0.0498, 0.5993], ["O", 0.0422, 0.878, 0.6444], ["Mg", 0.2946, 0.2567, 0.7841], ["Mg", 0.2114, 0.5321, 0.6329], ["Sc", 0.1389, 0.604, 0.7094], ["Sc", 0.1377, 0.1359, 0.7362], ["Mg", 0.793, 0.1006, 0.8908], ["Mg", 0.9627, 0.9891, 0.748], ["O", 0.6293, 0.6469, 0.8748], ["O", 0.3204, 0.625, 0.8276], ["O", 0.801, 0.1218, 0.5342], ["O", 0.5304, 0.8256, 0.6458], ["Mg", 0.5716, 0.1711, 0.5729], ["O", 0.482, 0.3127, 0.9597], ["O", 0.276, 0.1123, 0.7682], ["O", 0.9335, 0.853, 0.7732], ["O", 0.8487, 0.0049, 0.6063], ["Sc", 0.5358, 0.6726, 0.9226], ["Mg", 0.193, 0.8056, 0.646], ["Sc", 0.1393, 0.1356, 0.5535], ["O", 0.5816, 0.0384, 0.4901], ["O", 0.2178, 0.2292, 0.5158], ["O", 0.6677, 0.8569, 0.7721], ["O", 0.1745, 0.7133, 0.8924], ["Mg", 0.2805, 0.7588, 0.9521], ["O", 0.4989, 0.8405, 0.8294], ["O", 0.3721, 0.5448, 0.6186], ["O", 0.7282, 0.4549, 0.85], ["Sc", 0.2872, 0.5879, 0.884], ["O", 0.4143, 0.3141, 0.4864], ["Sc", 0.4441, 0.1105, 0.747], ["Mg", 0.4783, 0.996, 0.5337], ["Mg", 0.7684, 0.3617, 0.7352], ["O", 0.434, 0.7198, 0.5798], ["Mg", 0.026, 0.1814, 0.9297], ["O", 0.851, 0.8175, 0.6897], ["Mg", 0.2306, 0.2597, 0.643], ["Sc", 0.845, 0.3917, 0.8195], ["O", 0.0382, 0.6908, 0.8087], ["O", 0.656, 0.0252, 0.8623], ["O", 0.2044, 0.304, 0.7415], ["O", 0.153, 0.5069, 0.857], ["O", 0.4216, 0.2727, 0.7529], ["O", 0.5811, 0.3738, 0.6563], ["Sc", 0.6293, 0.7565, 0.8248], ["Mg", 0.6465, 0.2991, 0.8539], ["Sc", 0.8596, 0.4866, 0.5554], ["O", 0.4082, 0.7654, 0.7602], ["Sc", 0.4852, 0.1698, 0.9278], ["O", 0.7544, 0.9812, 0.9361], ["Mg", 0.2265, 0.2753, 0.9471], ["Sc", 0.72, 0.7322, 0.6586], ["Mg", 0.3587, 0.7744, 0.817], ["O", 0.885, 0.2327, 0.6278], ["O", 0.1885, 0.8008, 0.5884], ["Sc", 0.5153, 0.214, 0.6597], ["Sc", 0.2882, 0.85, 0.7315], ["O", 0.3436, 0.0542, 0.8434], ["O", 0.4727, 0.0157, 0.9073], ["O", 0.6257, 0.2641, 0.5246], ["Sc", 0.4549, 0.6748, 0.6453], ["O", 0.5685, 0.8111, 0.9466], ["Mg", 0.4423, 0.4122, 0.6305], ["O", 0.0062, 0.8327, 0.9502], ["O", 0.122, 0.1915, 0.9775], ["O", 0.175, 0.7345, 0.7381], ["O", 0.44, 0.1408, 0.5415], ["O", 0.6145, 0.0052, 0.5695], ["O", 0.1403, 0.9561, 0.7342], ["O", 0.3696, 0.3075, 0.6652], ["O", 0.8108, 0.6324, 0.5414], ["Mg", 0.0673, 0.37, 0.7331], ["O", 0.7806, 0.4827, 0.9366], ["O", 0.0602, 0.0678, 0.6041], ["O", 0.9282, 0.2777, 0.9589], ["O", 0.8505, 0.3952, 0.5032], ["O", 0.9045, 0.6316, 0.8682], ["Sc", 0.7165, 0.9846, 0.522], ["O", 0.297, 0.4281, 0.5429], ["O", 0.7185, 0.8333, 0.6117], ["O", 0.7344, 0.404, 0.5834], ["Sc", 0.3139, 0.8336, 0.5566], ["O", 0.0526, 0.0672, 0.7964], ["O", 0.5375, 0.0462, 0.7872], ["Mg", 0.6142, 0.9393, 0.9129], ["O", 0.2297, 0.489, 0.6897], ["O", 0.6095, 0.6249, 0.6385], ["Sc", 0.958, 0.5906, 0.7689], ["O", 0.2244, 0.9871, 0.5571], ["O", 0.9902, 0.377, 0.6806], ["O", 0.7793, 0.2762, 0.7912], ["Sc", 0.4587, 0.6183, 0.7531], ["O", 0.7074, 0.6611, 0.7138], ["O", 0.4762, 0.5812, 0.697], ["Sc", 0.4174, 0.9291, 0.6629], ["O", 0.4167, 0.9584, 0.7232], ["Sc", 0.919, 0.1265, 0.5788], ["O", 0.9841, 0.7862, 0.5635], ["O", 0.5824, 0.6187, 0.7934], ["Sc", 0.1187, 0.348, 0.8546], ["Sc", 0.3007, 0.0294, 0.9006], ["Sc", 0.5038, 0.0575, 0.847], ["Sc", 0.0935, 0.816, 0.7771], ["Sc", 0.3501, 0.2769, 0.5481], ["O", 0.1617, 0.3842, 0.6157], ["Sc", 0.837, 0.7506, 0.5789], ["O", 0.7523, 0.2481, 0.8906], ["O", 0.0306, 0.2578, 0.5661], ["O", 0.016, 0.0323, 0.5313], ["O", 0.5988, 0.1412, 0.9744], ["Mg", 0.8996, 0.923, 0.9243], ["O", 0.1218, 0.6616, 0.6551], ["O", 0.9721, 0.6152, 0.7098], ["Sc", 0.5652, 0.8265, 0.5856], ["O", 0.4037, 0.892, 0.4944], ["O", 0.3711, 0.4846, 0.7634], ["O", 0.7568, 0.8381, 0.8436], ["O", 0.9664, 0.0517, 0.6941], ["O", 0.5057, 0.5024, 0.5243], ["O", 0.2637, 0.1937, 0.5917], ["Sc", 0.7936, 0.7886, 0.744], ["O", 0.9421, 0.4683, 0.6067], ["Mg", 0.1069, 0.0233, 0.66], ["O", 0.9481, 0.0644, 0.909], ["Mg", 0.7751, 0.5662, 0.8879], ["Mg", 0.9774, 0.741, 0.6647], ["O", 0.6501, 0.1811, 0.6238], ["O", 0.7838, 0.2377, 0.6999], ["O", 0.7356, 0.0019, 0.6781], ["O", 0.4264, 0.9254, 0.5813], ["O", 0.9754, 0.8665, 0.8699], ["Mg", 0.8156, 0.3366, 0.9294], ["O", 0.2768, 0.4307, 0.9577], ["O", 0.3308, 0.7879, 0.6759], ["O", 0.2705, 0.351, 0.8274], ["O", 0.9798, 0.3099, 0.8289], ["Sc", 0.3471, 0.5794, 0.5587], ["Sc", 0.7149, 0.1042, 0.7192], ["O", 0.5626, 0.1505, 0.7101], ["Mg", 0.113, 0.6912, 0.5574], ["O", 0.2366, 0.9133, 0.9382], ["Sc", 0.7014, 0.0148, 0.6216], ["Sc", 0.3221, 0.3848, 0.7157], ["Mg", 0.9999, 0.0202, 0.8552], ["O", 0.3785, 0.6635, 0.9241], ["O", 0.8554, 0.4699, 0.7672], ["O", 0.4491, 0.0811, 0.6393], ["O", 0.1296, 0.2688, 0.9008], ["Sc", 0.9063, 0.5186, 0.6629], ["O", 0.775, 0.4472, 0.6752], ["Sc", 0.1109, 0.8556, 0.9031], ["Mg", 0.0598, 0.6309, 0.8639], ["O", 0.2385, 0.8641, 0.7994], ["Sc", 0.5957, 0.3986, 0.5548], ["Mg", 0.5187, 0.3815, 0.7691]]}, "structure_after_r2scan": {"lattice_angstrom": [[12.697, 0.0, 0.0], [0.0, 12.697, 0.0], [0.0, 0.0, 33.663]], "sites_fractional": [["Ga", 0.9668, 0.9842, 0.4852], ["In", 0.2752, 0.26, 0.4594], ["Ga", 0.9717, 0.4679, 0.477], ["In", 0.2999, 0.7767, 0.4668], ["Ga", 0.4985, 0.9604, 0.4555], ["In", 0.7844, 0.2523, 0.4925], ["Ga", 0.4857, 0.4526, 0.4738], ["In", 0.7683, 0.7511, 0.4913], ["Sb", 0.1092, 0.3727, 0.4252], ["Sb", 0.3879, 0.1115, 0.4162], ["Sb", 0.1121, 0.8712, 0.4344], ["Sb", 0.3951, 0.6114, 0.4257], ["Sb", 0.6302, 0.3577, 0.4272], ["Sb", 0.8844, 0.126, 0.4312], ["Sb", 0.6331, 0.8384, 0.4216], ["Sb", 0.882, 0.6242, 0.4327], ["Ga", 0.9962, 0.2438, 0.3781], ["In", 0.2345, 0.9874, 0.3779], ["Ga", 0.001, 0.7476, 0.3812], ["In", 0.2468, 0.5016, 0.3783], ["Ga", 0.5062, 0.2534, 0.3761], ["In", 0.7487, 0.9988, 0.3805], ["Ga", 0.4985, 0.7414, 0.3751], ["In", 0.7493, 0.5012, 0.3806], ["Sb", 0.1164, 0.125, 0.33], ["Sb", 0.3836, 0.375, 0.33], ["Sb", 0.1164, 0.625, 0.33], ["Sb", 0.3836, 0.875, 0.33], ["Sb", 0.6164, 0.125, 0.33], ["Sb", 0.8836, 0.375, 0.33], ["Sb", 0.6164, 0.625, 0.33], ["Sb", 0.8836, 0.875, 0.33], ["Ga", 0.0, 0.0, 0.2829], ["In", 0.25, 0.25, 0.2829], ["Ga", 0.0, 0.5, 0.2829], ["In", 0.25, 0.75, 0.2829], ["Ga", 0.5, 0.0, 0.2829], ["In", 0.75, 0.25, 0.2829], ["Ga", 0.5, 0.5, 0.2829], ["In", 0.75, 0.75, 0.2829], ["Sb", 0.1164, 0.375, 0.2357], ["Sb", 0.3836, 0.125, 0.2357], ["Sb", 0.1164, 0.875, 0.2357], ["Sb", 0.3836, 0.625, 0.2357], ["Sb", 0.6164, 0.375, 0.2357], ["Sb", 0.8836, 0.125, 0.2357], ["Sb", 0.6164, 0.875, 0.2357], ["Sb", 0.8836, 0.625, 0.2357], ["Ga", 0.0, 0.25, 0.1886], ["In", 0.25, 0.0, 0.1886], ["Ga", 0.0, 0.75, 0.1886], ["In", 0.25, 0.5, 0.1886], ["Ga", 0.5, 0.25, 0.1886], ["In", 0.75, 0.0, 0.1886], ["Ga", 0.5, 0.75, 0.1886], ["In", 0.75, 0.5, 0.1886], ["Sb", 0.1164, 0.125, 0.1414], ["Sb", 0.3836, 0.375, 0.1414], ["Sb", 0.1164, 0.625, 0.1414], ["Sb", 0.3836, 0.875, 0.1414], ["Sb", 0.6164, 0.125, 0.1414], ["Sb", 0.8836, 0.375, 0.1414], ["Sb", 0.6164, 0.625, 0.1414], ["Sb", 0.8836, 0.875, 0.1414], ["Ga", 0.9972, 0.0004, 0.0941], ["In", 0.2456, 0.2551, 0.0924], ["Ga", 0.9849, 0.5135, 0.0932], ["In", 0.2587, 0.7438, 0.0919], ["Ga", 0.4939, 0.007, 0.0942], ["In", 0.758, 0.2446, 0.0942], ["Ga", 0.4971, 0.5015, 0.0937], ["In", 0.7552, 0.7489, 0.0908], ["Sb", 0.1083, 0.3937, 0.05], ["Sb", 0.3811, 0.1286, 0.0436], ["Sb", 0.121, 0.88, 0.0492], ["Sb", 0.4047, 0.6322, 0.0426], ["Sb", 0.6322, 0.3846, 0.0495], ["Sb", 0.8882, 0.1244, 0.0437], ["Sb", 0.6289, 0.9008, 0.0481], ["Sb", 0.8819, 0.6347, 0.0347], ["Ga", 0.0148, 0.2555, 0.0034], ["In", 0.2688, 0.9744, 0.9977], ["Ga", 0.0439, 0.7536, 0.9933], ["In", 0.2263, 0.5354, 0.0046], ["Ga", 0.5316, 0.2454, 0.0071], ["In", 0.7258, 0.0428, 0.9928], ["Ga", 0.5048, 0.8148, 0.997], ["In", 0.7127, 0.5229, 0.9896], ["O", 0.6636, 0.8336, 0.5299], ["Sc", 0.9473, 0.2123, 0.6867], ["Mg", 0.5973, 0.5255, 0.8396], ["Sc", 0.9038, 0.7639, 0.8337], ["Mg", 0.9049, 0.9569, 0.6623], ["O", 0.2705, 0.9731, 0.6455], ["O", 0.496, 0.3286, 0.5839], ["O", 0.5129, 0.2205, 0.8718], ["O", 0.5411, 0.3894, 0.8256], ["O", 0.8474, 0.905, 0.4979], ["Sc", 0.9171, 0.1741, 0.7924], ["O", 0.1117, 0.5056, 0.7636], ["O", 0.3665, 0.8401, 0.9912], ["Sc", 0.2214, 0.0155, 0.8101], ["O", 0.8664, 0.0743, 0.8363], ["Sc", 0.7496, 0.982, 0.814], ["Sc", 0.0201, 0.3396, 0.6176], ["Mg", 0.7247, 0.5751, 0.7628], ["O", 0.1613, 0.9956, 0.8676], ["O", 0.8722, 0.6727, 0.6338], ["O", 0.0279, 0.5041, 0.5258], ["Mg", 0.5246, 0.894, 0.7698], ["Sc", 0.6365, 0.5201, 0.683], ["Sc", 0.0869, 0.9221, 0.5813], ["O", 0.2759, 0.7107, 0.5229], ["O", 0.8272, 0.6772, 0.7863], ["Mg", 0.4188, 0.3484, 0.8565], ["O", 0.1475, 0.1842, 0.6766], ["O", 0.1652, 0.6769, 0.9801], ["Sc", 0.4327, 0.4602, 0.9494], ["Sc", 0.1571, 0.4347, 0.5548], ["O", 0.829, 0.0553, 0.7613], ["O", 0.6427, 0.4511, 0.7407], ["O", 0.33, 0.1653, 0.9296], ["O", 0.4115, 0.4699, 0.8916], ["Mg", 0.5265, 0.1966, 0.491], ["O", 0.5652, 0.559, 0.9603], ["Sc", 0.7476, 0.3229, 0.6363], ["O", 0.0045, 0.2404, 0.7429], ["Sc", 0.2478, 0.5092, 0.8005], ["O", 0.1988, 0.5752, 0.5766], ["Sc", 0.3383, 0.0551, 0.6], ["O", 0.0534, 0.8841, 0.6441], ["Mg", 0.3041, 0.2531, 0.7851], ["Mg", 0.2226, 0.5354, 0.6327], ["Sc", 0.1501, 0.6033, 0.7103], ["Sc", 0.1436, 0.1538, 0.7351], ["Mg", 0.7984, 0.1041, 0.8899], ["Mg", 0.9852, 0.9818, 0.7485], ["O", 0.6369, 0.6479, 0.8748], ["O", 0.3303, 0.624, 0.829], ["O", 0.8101, 0.1256, 0.534], ["O", 0.5476, 0.83, 0.6459], ["Mg", 0.5854, 0.178, 0.572], ["O", 0.4821, 0.3148, 0.9609], ["O", 0.2819, 0.1109, 0.7647], ["O", 0.9471, 0.8489, 0.7746], ["O", 0.8639, 0.0106, 0.6073], ["Sc", 0.5399, 0.6741, 0.922], ["Mg", 0.2051, 0.8119, 0.6458], ["Sc", 0.1508, 0.1404, 0.5532], ["O", 0.5875, 0.0453, 0.489], ["O", 0.2268, 0.2389, 0.5166], ["O", 0.6794, 0.8612, 0.7725], ["O", 0.1795, 0.7155, 0.8937], ["Mg", 0.281, 0.7597, 0.9514], ["O", 0.5112, 0.8391, 0.8307], ["O", 0.3838, 0.5486, 0.6186], ["O", 0.7351, 0.4543, 0.8504], ["Sc", 0.2919, 0.5877, 0.8848], ["O", 0.4221, 0.3184, 0.486], ["Sc", 0.451, 0.1093, 0.7456], ["Mg", 0.4893, 0.0019, 0.5338], ["Mg", 0.7765, 0.3654, 0.7343], ["O", 0.4465, 0.7244, 0.5799], ["Mg", 0.0302, 0.1843, 0.9293], ["O", 0.8629, 0.8244, 0.6899], ["Mg", 0.243, 0.2686, 0.6417], ["Sc", 0.8498, 0.3887, 0.8187], ["O", 0.0455, 0.6845, 0.8102], ["O", 0.6618, 0.0301, 0.8614], ["O", 0.2125, 0.3047, 0.7428], ["O", 0.1595, 0.5082, 0.8572], ["O", 0.4295, 0.2734, 0.7532], ["O", 0.5936, 0.3777, 0.6561], ["Sc", 0.6419, 0.7574, 0.8248], ["Mg", 0.6489, 0.307, 0.8572], ["Sc", 0.8679, 0.493, 0.5549], ["O", 0.4238, 0.7661, 0.7612], ["Sc", 0.4878, 0.1728, 0.9286], ["O", 0.7566, 0.9832, 0.9356], ["Mg", 0.2298, 0.278, 0.9475], ["Sc", 0.7279, 0.7411, 0.6581], ["Mg", 0.3727, 0.7718, 0.8177], ["O", 0.8954, 0.2377, 0.6271], ["O", 0.204, 0.8068, 0.5885], ["Sc", 0.528, 0.2165, 0.66], ["Sc", 0.3013, 0.843, 0.7317], ["O", 0.3473, 0.0691, 0.8417], ["O", 0.4757, 0.0199, 0.9057], ["O", 0.6361, 0.269, 0.524], ["Sc", 0.4674, 0.6795, 0.6445], ["O", 0.5696, 0.813, 0.9462], ["Mg", 0.4556, 0.4163, 0.6305], ["O", 0.0102, 0.8347, 0.9495], ["O", 0.1258, 0.1923, 0.9775], ["O", 0.2051, 0.7145, 0.7449], ["O", 0.4514, 0.1471, 0.5418], ["O", 0.6262, 0.0145, 0.5695], ["O", 0.1499, 0.9249, 0.7383], ["O", 0.3824, 0.3121, 0.6652], ["O", 0.8186, 0.6433, 0.5424], ["Mg", 0.08, 0.3772, 0.73], ["O", 0.7818, 0.4834, 0.9371], ["O", 0.073, 0.0742, 0.6035], ["O", 0.9319, 0.2783, 0.9594], ["O", 0.8551, 0.4009, 0.5028], ["O", 0.9098, 0.635, 0.8697], ["Sc", 0.7208, 0.9907, 0.521], ["O", 0.3086, 0.4349, 0.542], ["O", 0.7338, 0.8362, 0.6083], ["O", 0.743, 0.4103, 0.5828], ["Sc", 0.3275, 0.8405, 0.5557], ["O", 0.063, 0.0738, 0.7928], ["O", 0.5407, 0.0483, 0.7874], ["Mg", 0.6167, 0.9414, 0.9117], ["O", 0.2315, 0.4817, 0.6895], ["O", 0.6232, 0.6302, 0.6383], ["Sc", 0.9664, 0.5904, 0.7694], ["O", 0.2366, 0.9929, 0.5574], ["O", 0.9994, 0.3816, 0.6787], ["O", 0.7875, 0.2756, 0.7881], ["Sc", 0.4706, 0.6187, 0.7523], ["O", 0.7201, 0.6653, 0.713], ["O", 0.4875, 0.5852, 0.6958], ["Sc", 0.43, 0.9309, 0.6631], ["O", 0.4266, 0.9568, 0.7233], ["Sc", 0.93, 0.1309, 0.5774], ["O", 0.0027, 0.7905, 0.5629], ["O", 0.5935, 0.6218, 0.7927], ["Sc", 0.125, 0.35, 0.8537], ["Sc", 0.3039, 0.0351, 0.8987], ["Sc", 0.5094, 0.0671, 0.8469], ["Sc", 0.1134, 0.8062, 0.7788], ["Sc", 0.3615, 0.2831, 0.5479], ["O", 0.1718, 0.389, 0.614], ["Sc", 0.8592, 0.7541, 0.5813], ["O", 0.7564, 0.2507, 0.8914], ["O", 0.0386, 0.2602, 0.5651], ["O", 0.0261, 0.0339, 0.5316], ["O", 0.5993, 0.1423, 0.9752], ["Mg", 0.9031, 0.9254, 0.9236], ["O", 0.1356, 0.6688, 0.657], ["O", 0.9835, 0.6194, 0.7104], ["Sc", 0.5763, 0.8304, 0.5836], ["O", 0.4075, 0.8987, 0.4951], ["O", 0.3788, 0.4876, 0.7624], ["O", 0.7669, 0.8423, 0.8442], ["O", 0.9889, 0.0572, 0.696], ["O", 0.5133, 0.5089, 0.5237], ["O", 0.2756, 0.1984, 0.5915], ["Sc", 0.8064, 0.7924, 0.7443], ["O", 0.9499, 0.4738, 0.606], ["Mg", 0.1203, 0.0324, 0.6578], ["O", 0.9531, 0.0663, 0.9086], ["Mg", 0.781, 0.5671, 0.8883], ["Mg", 0.99, 0.7468, 0.6661], ["O", 0.6606, 0.1855, 0.6237], ["O", 0.7937, 0.2404, 0.6993], ["O", 0.7502, 0.0082, 0.6776], ["O", 0.439, 0.9309, 0.5818], ["O", 0.9825, 0.8701, 0.8692], ["Mg", 0.8186, 0.3378, 0.9308], ["O", 0.2781, 0.433, 0.959], ["O", 0.344, 0.7893, 0.6753], ["O", 0.2766, 0.3533, 0.8266], ["O", 0.9852, 0.3107, 0.8285], ["Sc", 0.3598, 0.5841, 0.5585], ["Sc", 0.7256, 0.1073, 0.7195], ["O", 0.5731, 0.1519, 0.7106], ["Mg", 0.1308, 0.6984, 0.5567], ["O", 0.2401, 0.9186, 0.937], ["Sc", 0.7162, 0.0186, 0.6209], ["Sc", 0.332, 0.3845, 0.7163], ["Mg", 0.0062, 0.0232, 0.8547], ["O", 0.3826, 0.6639, 0.925], ["O", 0.8604, 0.473, 0.7676], ["O", 0.4579, 0.0846, 0.6411], ["O", 0.1341, 0.2728, 0.9006], ["Sc", 0.9163, 0.5239, 0.6626], ["O", 0.7861, 0.4504, 0.6754], ["Sc", 0.1161, 0.8592, 0.9025], ["Mg", 0.0647, 0.6304, 0.8657], ["O", 0.2526, 0.8621, 0.8033], ["Sc", 0.606, 0.4047, 0.5529], ["Mg", 0.5274, 0.3823, 0.7696]]}, "definitions": "The barrier for holes is the channel's valence edge less the insulator's, and that for electrons is the insulator's conduction edge less the channel's. By our own rule, the glass's valence edge passes over one filled level for every 20 anions, which in oxides usually puts it 0.2 to 0.7 eV under the highest, and with nitrogen can put it further. Its conduction edge passes over up to as many empty levels that are spread over fewer than ten atoms.", "notes_on_the_results": {"caveats": ["The channel has next to no gap in this calculation, and any that the real one has would lower the barrier for electrons."]}, "run_times": ["r²SCAN and HSE06 on the channel's crystal in our DFT code (8 atoms): 296 s on 16 vCPUs (Intel Xeon).", "melt, quench and vibrations of the glass with PET-MAD, 6 runs (115 atoms): 2,374 to 2,617 s each on 4 vCPUs (AMD EPYC).", "r²SCAN relaxation of the glass in our DFT code, 6 runs (115 atoms): 91 to 563 s each on 16 vCPUs (AMD EPYC, Intel Xeon).", "levels of the glass in our DFT code, once with HSE06 and twice with dielectric-dependent PBE0, 6 runs (115 atoms): 310 to 725 s each on 16 vCPUs (AMD EPYC, Intel Xeon).", "melt and quench of the insulator on the channel with PET-MAD, 10 runs (284 atoms): 1,223 to 1,966 s each on 16 vCPUs (AMD EPYC).", "r²SCAN relaxation of the stack in our DFT code, 10 runs (284 atoms): 447 to 1,170 s each on 16 vCPUs (AMD EPYC, Intel Xeon)."]}